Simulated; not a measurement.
{"material": "amorphous As₄₁Ge₂₈Se₃₁", "nominal_atomic_percent": {"As": 41.0, "Ge": 28.0, "Se": 31.0}, "how_its_cells_were_made": "A learned potential (a NEP) cooled 6 melts of about 100 atoms (starting temperature 1200 K) at 0.7 K/ps, under 0.3 GPa, and another, PET-MAD, annealed them. VASP, in r²SCAN+rVV10 without spin, then relaxed each glass's atoms and volume at 0 K. The melts were cooled under a load, which was chosen to bring six trial glasses near their measured densities. So fast a quench leaves more disorder than a real glass has, and the composition may really crystallise or unmix.", "cell": "Number 2 of 6. One cell's values scatter about the glass's.", "atoms_in_the_cell": {"As": 42, "Ge": 29, "Se": 32}, "structure": {"method": "A learned potential's quench, last relaxed in r²SCAN+rVV10 by our DFT code.", "cubic_cell_side_angstrom": 14.103, "positions_angstrom": {"As": [[13.33, 6.62, 7.8], [7.64, 10.79, 12.58], [13.86, 11.78, 6.46], [13.9, 8.12, 5.9], [6.41, 7.0, 13.05], [9.58, 7.01, 9.29], [2.78, 2.04, 12.28], [6.51, 13.61, 4.59], [3.08, 1.24, 7.69], [7.72, 8.84, 0.02], [9.4, 8.46, 1.67], [13.05, 11.71, 13.7], [10.51, 9.07, 7.0], [11.76, 8.2, 8.9], [9.06, 0.17, 0.43], [1.9, 7.27, 4.88], [3.53, 4.48, 0.58], [0.64, 9.75, 7.55], [3.83, 8.14, 10.84], [2.93, 1.62, 5.26], [10.68, 7.65, 5.02], [0.63, 4.89, 10.76], [7.83, 4.87, 1.84], [10.9, 10.76, 0.32], [5.49, 0.72, 8.16], [14.02, 4.86, 13.11], [2.97, 4.22, 11.18], [6.35, 11.51, 5.93], [8.27, 7.16, 5.3], [9.76, 4.97, 7.93], [11.48, 2.49, 10.8], [6.36, 8.11, 10.81], [13.73, 13.18, 8.51], [12.83, 13.38, 1.42], [2.19, 2.71, 1.67], [10.02, 11.14, 12.18], [4.26, 12.37, 6.86], [1.62, 0.95, 10.43], [8.19, 4.82, 6.04], [10.44, 12.74, 1.77], [12.09, 0.32, 11.73], [6.79, 1.39, 6.21]], "Ge": [[3.86, 12.45, 0.66], [11.45, 11.34, 6.88], [13.92, 9.27, 2.47], [4.03, 13.58, 4.73], [1.98, 12.86, 11.54], [7.94, 12.64, 7.61], [9.78, 4.2, 4.04], [5.13, 2.57, 4.77], [12.91, 1.16, 13.94], [3.18, 10.36, 9.97], [7.81, 7.11, 2.87], [11.73, 3.99, 12.81], [5.9, 9.61, 1.44], [10.39, 0.6, 5.29], [3.53, 3.43, 8.91], [8.12, 8.73, 7.94], [0.84, 2.64, 13.73], [5.46, 4.31, 2.16], [0.98, 6.08, 2.91], [3.08, 10.29, 7.48], [4.25, 7.07, 8.65], [11.49, 5.78, 6.45], [7.35, 12.53, 0.28], [8.33, 2.72, 10.61], [9.81, 13.64, 12.31], [12.85, 1.02, 7.21], [14.06, 12.58, 3.82], [8.13, 5.25, 13.5], [13.87, 2.7, 10.1]], "Se": [[9.75, 12.36, 5.44], [1.97, 9.28, 3.58], [10.52, 1.43, 7.48], [4.04, 10.13, 0.08], [6.83, 11.55, 2.42], [2.86, 12.7, 2.83], [1.82, 13.31, 13.85], [5.46, 13.88, 13.81], [4.63, 8.61, 6.86], [11.35, 2.75, 0.69], [5.51, 7.92, 3.0], [11.56, 12.27, 9.08], [13.0, 7.1, 2.3], [12.08, 4.08, 4.97], [12.38, 10.7, 3.57], [4.22, 12.32, 10.88], [6.32, 6.12, 9.4], [5.92, 3.02, 9.08], [0.67, 3.76, 3.19], [10.33, 5.91, 12.82], [2.5, 6.52, 1.11], [8.17, 0.24, 10.73], [3.02, 5.35, 7.57], [14.04, 3.0, 7.71], [5.62, 1.92, 2.51], [0.94, 10.86, 10.79], [12.79, 0.63, 4.76], [0.44, 10.01, 0.3], [5.02, 4.94, 4.45], [8.54, 10.91, 9.18], [9.25, 1.73, 3.66], [7.51, 3.05, 12.89]]}}, "density": {"method": "The volume that VASP's r²SCAN+rVV10 gave after the learned potential's quench.", "known_error": "It was about 4% under the measured density in 32 chalcogenide glasses and films.", "g_per_cm3": 4.61}, "thermal_conductivity": {"method": "Calculated by the harmonic theory of Allen and Feldman, in r²SCAN+rVV10 without spin, by our plane-wave PAW DFT code. That relaxed the cell's atoms again at its volume, to 0.003 eV/Å, and found its force constants by perturbation theory, at 300 eV and Γ. They were interpolated to 4×4×4 wavevectors, with the long-ranged forces of the Born charges. A mode's diffusivity sums its couplings to the others by the heat flux, and we gave that sum's delta function a Gaussian's standard deviation of 0.45 meV, which is four spacings of the lower half of the modes. The modes have Bose–Einstein statistics, and the structure is frozen at every temperature. Anharmonicity, the long free paths of sound waves, any electrons' heat and a film's interfaces are left out.", "known_error": "It usually reads low, and it failed its check on changes. For about 35 chalcogenide glasses and films at room temperature, it gave a median of about 0.75 of the measured value, and 0.6 to 1.15 for eight in ten. Most bulk selenides read about 0.7, as did Ge₂Sb₂Te₅, the best-measured film, while one laboratory's films and two Te-rich glasses mostly read high. It followed the changes among bulk Ge–Ga–Se glasses, but among like tellurides it did worse than assuming none. Other temperatures are unchecked, and many such glasses soften or crystallise below 600 K.", "at_300_k_w_per_m_k": 0.169, "along_x_y_and_z_at_300_k_w_per_m_k": [0.153, 0.196, 0.158], "by_temperature_w_per_m_k": {"100 K": 0.149, "150 K": 0.16, "200 K": 0.165, "250 K": 0.168, "300 K": 0.169, "400 K": 0.171, "500 K": 0.171, "600 K": 0.172}}, "dielectric_response": {"method": "Perturbation theory in r²SCAN+rVV10 by our DFT code, on one shifted k-point, with the ions' part from the harmonic modes at Γ. One soft mode can dominate that part in a cell.", "known_error": "These weren't checked against measurements, and defect levels in a quenched cell's gap can inflate them. In 99 chalcogenide cells the electronic constant was a median 6% above that of a method in VASP, and the static one 9%. In this cell, the program warned that the k-points may be too few for this response.", "electronic_dielectric_constant": 11.7, "static_dielectric_constant": 16.5, "mean_born_charges_e": {"As": -0.18, "Ge": 2.02, "Se": -1.59}}, "run_times": ["r²SCAN+rVV10 relaxation, perturbation theory with a field and Allen–Feldman sums in our DFT code (103 atoms): 1,086 s on 16 vCPUs (AMD EPYC)."]}